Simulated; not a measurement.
{"formula": "KFe(SeO4)2", "space_group": "C2/m", "property": "magnetic ordering temperature, exchange couplings and magnons", "method": {"name": "r²SCAN+U (U = 2.5 eV on Fe) fit to collinear orders' energies, with a classical Monte Carlo", "program": "The DFT code and UppASD 6.0.2", "known_error": "On oxides and fluorides with a U it was mostly too low, and came within a quarter of the measured ordering temperature for 7 of 9 in our first test but only 1 of 11 in a second, where it gave 0.1 to 2 times the measured one, and it was far too high for a ferromagnetic iodide."}, "notes": ["The couplings are from the energies of collinear orders, with the relaxed crystal held. 10 runs were made, in cells of up to 24 atoms. The k-meshes have 30 to 36 points.", "The Curie–Weiss temperature is much rougher than an ordering temperature, and can have the wrong sign where couplings compete.", "A coupling's neighbours are the number of such pairs that an atom of its first site has, on average.", "With the same couplings, quantum spins S would have mean-field and Curie–Weiss temperatures (S + 1)/S times as large as these classical ones.", "With a U the couplings and magnons may still be too strong. Classical spins order too low, which can hide that in the temperature.", "The remaining notes are on the crystal's structure and ground state.", "In our tests on oxides, the gap in r²SCAN with a U missed measured ones by 0.5 eV on average, and was about as often too wide as too narrow.", "r²SCAN+U can choose the wrong magnetic order, or give one to a crystal that really has none."], "caution": "Some of these results are doubtful; see the notes after them.", "values": {"neel_temperature_K": null, "mean_field_temperature_K": 33, "curie_weiss_temperature_K": -34, "model_keeps_the_order": true, "magnon_bandwidth_meV": 3.5, "fastest_magnon_speed_km_per_s": 2.9, "mean_spins_with_what_they_induce_μB": {"Fe": 5.0}, "chief_couplings": [{"pair": "Fe–Fe", "distance_Å": 4.99, "neighbours": 4, "spins": "half opposed", "J_meV": -0.04}, {"pair": "Fe–Fe", "distance_Å": 5.45, "neighbours": 2, "spins": "opposed", "J_meV": -4.32}, {"pair": "Fe–Fe", "distance_Å": 9.04, "neighbours": 4, "spins": "half opposed", "J_meV": 0.0}]}, "structure": {"cell": {"a": 8.351, "b": 5.448, "c": 7.949, "beta": 95.47}, "sites": [["K", "2a", 0, 0, 0], ["Fe", "2c", 0, 0, 0.5], ["Se", "4i", 0.3749, 0, 0.7025], ["O", "4i", 0.2367, 0, 0.5399], ["O", "4i", 0.3099, 0, 0.8872], ["O", "8j", 0.0097, 0.2545, 0.3153]], "relaxed_in": "r²SCAN+U (U = 2.5 eV on Fe)", "starting_structure": "a calculated one, made by putting other elements into a structure from the Materials Project or the Crystallography Open Database and relaxing it with the learned potential PET-OMat"}, "ground_state": {"method": "r²SCAN+U", "program": "dft", "energy_above_hull_meV_per_atom": 0, "magnetic_order": "antiferromagnetic"}, "notes_on_the_results": {"notes": ["They are fitted to E = −Σ J e·e over pairs of unit vectors, so a positive J favours parallel spins. There are 4 couplings, out to 9.0 Å, which take in those of longer bonds. Of the couplings, 1 is too small to tell from none, and taken as none. The fit has no separate term for one bond within that reach, at 8.35 Å, so its coupling is either missing or taken in by others. The fit misses the energies by 0.00 meV per spin, where those energies span 8.7 meV per spin.", "All of one atom's couplings add up to: Fe +8.64 meV. In such a sum each counts as positive where it favours this order. In the model, parallel spins lie 8.7 meV per spin above this order, with the structure held.", "In the model this order is stable against every small turn, so no spiral, canting or other order lies lower.", "In a classical Monte Carlo (UppASD) it orders at 1.0 K, against 33 K in mean field. Its couplings of over a twentieth of the strongest join the spins only into chains. The Monte Carlo's figure then rests on what little holds the order together, and on the shape of the sample that was simulated, so it isn't given as a value. Whether and where the real crystal orders would also depend on quantum fluctuations and on the anisotropy, which is left out.", "The magnons are from linear spin-wave theory without anisotropy. The long waves' speed in the slowest direction couldn't be settled."]}, "run_times": {"this_property": ["r²SCAN+U single point, 10 runs (24 atoms, spin-polarised): from 9 s (32 k-points) to 23 s (30 k-points) on 16 vCPUs (Intel Xeon), summing to 2.4 min.", "UppASD, classical Heisenberg Monte Carlo temperature scan with the model's ground state and spin waves (2 spins and 10 couplings per cell, supercells of some thousands of spins): 26 s on 16 vCPUs (AMD EPYC).", "Together these used 45 vCPU-minutes."]}}